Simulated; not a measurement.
{"material": "amorphous Sn₅₄In₂₉Ge₁₇ oxide", "family": "amorphous oxide semiconductors", "design": {"base": "Sn", "second": "Ge", "second_percent": 17, "third": "In", "third_percent": 29, "fourth": null, "fourth_percent": 0}, "nominal_atomic_percent": {"Ge": 5.95, "In": 10.16, "O": 64.97, "Sn": 18.91}, "method": "One cell of this glass, which learned potentials quenched from the melt and DFT then relaxed. One cell's values scatter about the glass's. Springs kept the hot anions from pairing. So fast a quench leaves more disorder than a real glass has, and the composition may really crystallise or unmix. VASP then calculated the cells in r²SCAN+rVV10 at one k-point, without spin. A cell counts as relaxed if no force is over 0.15 eV/Å. A learned potential proposes how the ions follow a strain or a field, and directions in which it slides are pinned. That can leave one cell's modulus a fifth too high. The moduli are Voigt's averages, an upper bound. Neighbours are counted within 1.32 times the cation's usual distance to its three nearest anions, and their means are over the cations. The mean bond length averages each kind of bond's median. The formation energy is from the elements' crystals and molecules, whose runs had their own cutoff and k-meshes, with no correction. The electrons' responses are plain r²SCAN's. The spectrum is of independent electrons on a finer mesh, with the empty bands raised by HSE06's shift. Tauc's line is fitted where α is 30,000 to 200,000 per cm, and no gap is given where it ends well below the cells' lowest transitions. The index is at 633 nm, from ε∞ in a finite field, with that spectrum's dispersion.", "check_against_measurements": {"summary": "Against measurements on dense films and bulk glasses of oxides and oxynitrides, this method's mean error, and its root-mean-square error in a change, were: density 1% low and 5% (45 cases); Young's modulus 18% low and 21% (29 cases); index 1% high and 3% (34 cases); dielectric constant κ 3% low and 37% (76 cases); Tauc gap 13% low and 23% (31 cases, and 1 with no value). Over amorphous materials of all sorts, they were 1% high and 2% for 50 bond lengths, and 1% high and 13% for 53 coordination numbers. No formation energy or thermal conductivity was compared.", "properties": {"density": {"bar": "met", "least_change_taken_as_resolved": "12%"}, "Young's modulus": {"bar": "missed, with an error in a change of 21% (23% among films), against a bar of 11% and 64% for predicting no change", "least_change_taken_as_resolved": "26%"}, "refractive index": {"bar": "missed, with an error in a change of 4.1% among films, against a bar of 3.5% and 19% for predicting no change", "least_change_taken_as_resolved": "7%"}, "dielectric constant κ": {"bar": "missed, with an error in a change of 37% (45% among films), against a bar of 15% and 90% for predicting no change", "least_change_taken_as_resolved": "57%"}, "mean bond length": {"bar": "missed, with an error in a change of 2.7% among films, against a bar of 2% and 22% for predicting no change", "least_change_taken_as_resolved": "4%"}, "mean coordination number": {"bar": "missed, with an error in a change of 13% (15% among films), against a bar of 10% and 69% for predicting no change", "least_change_taken_as_resolved": "17%"}}}, "atoms_in_the_cell": {"Ge": 6, "In": 10, "O": 63, "Sn": 18}, "density_g_per_cm3": 6.213, "youngs_modulus_gpa": 90.957, "mean_coordination": 5.441, "mean_bond_length_angstrom": 2.052, "formation_energy_ev_per_atom": -1.765, "bulk_modulus_gpa": 77.407, "shear_modulus_gpa": 34.872, "failures": [], "structure_from_the_learned_potential": {"cubic_cell_side_angstrom": 10.783, "positions_angstrom": {"Ge": [[9.673, 2.929, 7.905], [5.67, 9.262, 5.528], [1.18, 3.421, 4.981], [0.704, 7.642, 8.838], [8.766, 9.058, 6.239], [4.3, 8.721, 9.423]], "In": [[4.299, 3.519, 1.704], [2.698, 6.699, 0.844], [0.973, 9.927, 0.608], [7.615, 5.207, 2.487], [10.418, 5.936, 6.536], [6.445, 0.377, 7.807], [0.69, 10.603, 7.657], [6.942, 6.014, 5.675], [7.039, 2.536, 10.444], [4.487, 0.27, 2.28]], "O": [[3.559, 10.004, 10.281], [5.063, 1.585, 8.764], [6.342, 6.547, 1.279], [3.749, 4.916, 0.246], [8.184, 8.56, 10.341], [4.892, 2.223, 3.221], [6.348, 4.02, 1.067], [4.996, 2.227, 6.296], [5.12, 4.913, 6.324], [5.556, 6.498, 8.51], [8.994, 3.008, 9.616], [6.828, 4.036, 4.425], [9.983, 2.41, 1.624], [9.546, 10.019, 7.39], [3.64, 7.372, 2.569], [10.541, 2.89, 5.876], [0.884, 3.696, 0.106], [7.236, 10.004, 6.092], [8.676, 5.013, 6.15], [7.647, 6.053, 9.908], [8.22, 7.531, 7.04], [9.325, 4.366, 3.522], [1.183, 3.06, 3.296], [0.047, 4.389, 8.038], [8.537, 1.389, 4.286], [8.763, 7.066, 2.247], [0.016, 1.67, 8.459], [3.276, 7.27, 5.363], [1.46, 10.649, 5.705], [9.762, 0.149, 0.42], [2.686, 2.841, 5.677], [3.444, 0.23, 4.184], [6.56, 6.657, 3.791], [9.926, 6.952, 9.173], [5.764, 9.579, 1.294], [0.822, 7.447, 7.118], [1.075, 8.014, 3.795], [3.28, 8.202, 8.112], [9.345, 8.248, 4.851], [4.397, 7.458, 10.632], [2.922, 2.956, 9.026], [1.412, 5.712, 2.219], [1.509, 1.007, 10.679], [8.382, 9.733, 2.355], [0.919, 9.288, 9.322], [3.129, 5.084, 7.896], [5.72, 7.695, 6.277], [8.22, 2.491, 6.998], [5.505, 9.407, 3.831], [2.621, 0.568, 7.919], [4.78, 10.344, 6.56], [7.451, 0.617, 9.577], [3.784, 4.721, 3.533], [7.391, 1.246, 1.374], [5.959, 3.956, 9.231], [2.573, 9.961, 2.002], [5.945, 9.2, 8.861], [9.364, 4.985, 0.919], [1.138, 5.209, 5.14], [1.645, 6.466, 9.831], [0.02, 10.391, 2.997], [4.253, 1.68, 0.699], [0.081, 8.082, 1.064]], "Sn": [[0.024, 4.208, 2.071], [4.037, 6.689, 7.063], [2.412, 6.333, 3.903], [3.32, 1.116, 9.775], [9.941, 8.47, 2.941], [3.281, 0.88, 6.068], [10.521, 1.949, 10.517], [9.242, 6.868, 0.275], [1.804, 9.897, 3.86], [1.711, 4.505, 9.27], [5.606, 7.888, 2.494], [4.573, 3.477, 7.911], [4.873, 3.522, 4.723], [7.579, 10.218, 0.458], [5.668, 5.586, 10.433], [7.261, 7.634, 8.77], [8.624, 3.188, 5.06], [9.117, 0.852, 2.519]]}}, "structure_relaxed_by_dft": {"cubic_cell_side_angstrom": 10.812, "positions_angstrom": {"Ge": [[9.697, 2.945, 7.928], [5.68, 9.283, 5.548], [1.186, 3.436, 4.983], [0.703, 7.664, 8.867], [8.791, 9.073, 6.258], [4.309, 8.749, 9.447]], "In": [[4.308, 3.531, 1.715], [2.698, 6.727, 0.849], [0.983, 9.956, 0.606], [7.638, 5.223, 2.493], [10.444, 5.961, 6.538], [6.451, 0.362, 7.846], [0.701, 10.632, 7.679], [6.954, 6.029, 5.684], [7.063, 2.55, 10.489], [4.5, 0.272, 2.285]], "O": [[3.575, 10.044, 10.303], [5.073, 1.588, 8.787], [6.371, 6.584, 1.27], [3.764, 4.942, 0.265], [8.19, 8.581, 10.378], [4.904, 2.23, 3.236], [6.361, 4.036, 1.084], [4.993, 2.237, 6.316], [5.145, 4.92, 6.351], [5.564, 6.524, 8.545], [9.014, 3.007, 9.645], [6.847, 4.038, 4.435], [10.031, 2.407, 1.627], [9.587, 10.04, 7.399], [3.664, 7.373, 2.581], [10.569, 2.905, 5.877], [0.876, 3.711, 0.092], [7.254, 10.015, 6.117], [8.7, 5.041, 6.143], [7.664, 6.064, 9.94], [8.241, 7.551, 7.077], [9.353, 4.365, 3.519], [1.202, 3.082, 3.288], [0.051, 4.405, 8.046], [8.577, 1.401, 4.289], [8.787, 7.085, 2.257], [0.012, 1.674, 8.477], [3.286, 7.281, 5.382], [1.463, 10.677, 5.717], [9.795, 0.145, 0.414], [2.684, 2.835, 5.685], [3.458, 0.232, 4.194], [6.572, 6.671, 3.795], [9.951, 6.974, 9.212], [5.787, 9.614, 1.301], [0.816, 7.469, 7.142], [1.083, 8.035, 3.807], [3.288, 8.222, 8.132], [9.358, 8.248, 4.863], [4.396, 7.487, 10.666], [2.942, 2.978, 9.07], [1.417, 5.729, 2.226], [1.514, 1.013, 10.705], [8.419, 9.756, 2.36], [0.927, 9.315, 9.35], [3.132, 5.096, 7.907], [5.731, 7.706, 6.291], [8.248, 2.511, 7.008], [5.519, 9.423, 3.845], [2.625, 0.588, 7.941], [4.789, 10.375, 6.573], [7.455, 0.62, 9.618], [3.788, 4.73, 3.563], [7.425, 1.254, 1.389], [5.962, 3.967, 9.272], [2.582, 9.976, 2.008], [5.964, 9.222, 8.878], [9.388, 5.001, 0.922], [1.142, 5.231, 5.15], [1.65, 6.481, 9.857], [0.022, 10.42, 3.025], [4.261, 1.69, 0.707], [0.079, 8.109, 1.068]], "Sn": [[0.027, 4.217, 2.062], [4.047, 6.704, 7.086], [2.424, 6.348, 3.912], [3.33, 1.131, 9.804], [9.977, 8.488, 2.951], [3.286, 0.881, 6.084], [10.549, 1.948, 10.54], [9.258, 6.889, 0.281], [1.814, 9.924, 3.871], [1.711, 4.521, 9.284], [5.623, 7.911, 2.497], [4.588, 3.486, 7.938], [4.89, 3.532, 4.74], [7.605, 10.25, 0.468], [5.676, 5.606, 10.469], [7.277, 7.648, 8.805], [8.651, 3.202, 5.068], [9.156, 0.85, 2.523]]}}, "run_times": ["melt and quench on the learned potential PET-MAD-S 1.6 (with VASP's single points, to correct its pressure), 6 runs (97 to 100 atoms): 3,370 to 5,799 s each on 16 vCPUs (AMD EPYC, Intel Xeon).", "r²SCAN+rVV10 relaxation in VASP, 6 runs (97 to 100 atoms): 1,135 to 2,922 s each on 16 vCPUs (AMD EPYC, Intel Xeon).", "r²SCAN response to a field in VASP, 4 runs (100 atoms): 2,249 to 4,395 s each on 16 vCPUs (AMD EPYC, Intel Xeon).", "r²SCAN+rVV10 force constants in VASP, 4 runs (100 atoms): 1,810 to 2,581 s each on 16 vCPUs (AMD EPYC).", "r²SCAN+rVV10 elastic constants in VASP, 5 runs (97 to 100 atoms): 2,011 to 4,387 s each on 16 vCPUs (AMD EPYC, Intel Xeon).", "HSE06 levels in VASP, 4 runs (100 atoms): 352 to 425 s each on 16 vCPUs (AMD EPYC).", "r²SCAN optical spectrum in VASP, 4 runs (100 atoms): 1,879 to 2,712 s each on 16 vCPUs (AMD EPYC, Intel Xeon).", "r²SCAN+rVV10 elastic constants in VASP, with no result: 3,032 s on 16 vCPUs (AMD EPYC)."]}